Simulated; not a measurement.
{"formula": "Yb2UO2Se3", "space_group": "I4mm", "property": "a calculation that gave no result", "of": {"calculation": "relaxation and ground state"}, "method": {"name": "r²SCAN", "program": "dft"}, "structure": {"left_out_as_possibly_compressed": true, "relaxed_in": null, "starting_structure": "a calculated one from the Alexandria database"}, "notes_on_the_results": {"notes": ["The electrons settled in another state when the bands were calculated."]}, "run_times": {"relaxation_and_ground_state": ["The learned potential PET-OMat, first guess at the structure, which DFT may not use (8 atoms): 11 s on 4 vCPUs (Intel Xeon).", "r²SCAN single point, 11 runs (spin-polarised): from 4.0 min (8 atoms, 243 k-points, light settings) to 18 min (16 atoms, 64 k-points, light settings) on 4 vCPUs (Intel Xeon), summing to 2.1 h.", "r²SCAN single point, 13 runs (spin-polarised): from 3.4 min (16 atoms, 100 k-points, light settings) to 29 min (16 atoms, 400 k-points) on 16 vCPUs (Intel Xeon), summing to 3.0 h.", "r²SCAN relaxation, with its SCF unconverged, 13 runs (spin-polarised): from 42 s (8 atoms, 256 k-points) to 35 min (16 atoms, 400 k-points) on 16 vCPUs, summing to 2.6 h.", "r²SCAN relaxation, 8 runs (spin-polarised): from 9.8 min (8 atoms, 256 k-points, 8 steps) to 3.4 h (16 atoms, 400 k-points, 7 steps) on 16 vCPUs, summing to 8.9 h.", "r²SCAN relaxation, 6 runs (16 atoms, spin-polarised): from 77 min (144 k-points, 13 steps) to 3.6 h (400 k-points, 9 steps) on 32 vCPUs (Intel Xeon), summing to 17 h.", "r²SCAN single point (8 atoms, 243 k-points, light settings): 22 s on 4 vCPUs (Intel Xeon).", "r²SCAN single point, 13 runs (16 atoms, spin-polarised): from 15 s (100 k-points, light settings) to 9.7 min (400 k-points) on 16 vCPUs, summing to 33 min.", "r²SCAN single point, with its SCF unconverged, 5 runs (spin-polarised): from 20 min (8 atoms, 675 k-points) to 30 min (16 atoms, 100 k-points, light settings) on 4 vCPUs (Intel Xeon), summing to 2.0 h.", "r²SCAN single point with band energies, 3 runs (16 atoms, 400 k-points, bands at 225 k-points, spin-polarised): 4.7 to 6.7 min each on 16 vCPUs (Intel Xeon), summing to 17 min.", "r²SCAN single point with band energies, with its SCF unconverged (16 atoms, 400 k-points, bands at 225 k-points, spin-polarised): 40 min on 16 vCPUs (Intel Xeon).", "r²SCAN single point with band energies (16 atoms, 400 k-points, bands at 225 k-points, spin-polarised): 39 min on 32 vCPUs (Intel Xeon).", "Together these used 844 vCPU-hours."]}}